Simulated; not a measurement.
{"formula": "Ba5Nb4O15", "space_group": "P-3m1", "property": "core-level shift in X-ray photoemission", "of": {"line": "Nb 3d", "reference": "niobium, in space group 229"}, "method": {"name": "r²SCAN without spin–orbit coupling, with a core electron taken out of one atom in a supercell of 72 atoms, and the valence electrons relaxed (ΔSCF). Our own script subtracts the reference crystal's result", "program": "VASP 6.6.1, with our DFT code and pydefect 0.10.1 for a charged supercell's images", "known_error": "In our tests on 16 lines of oxides with a gap, 11 shifts were 0.4 to 1.5 eV above the measured ones, by 1.1 on average, and the others, which were Ti's and those of the narrow-gap Bi₂O₂Se, were up to 0.8 below them."}, "notes": ["The hole leaves the supercell charged. The screening part includes a correction of +0.43 eV for its periodic images, with the electrons' permittivity of 4.3 to 4.8 that our DFT code gives in r²SCAN.", "Counted from the valence band's top, as the known error's measurements of such crystals are too, a shift tells as much of that top as of the atom's charge. Counted from the Fermi level, as most spectra are, the line would lie higher by up to that top's real distance from the conduction band. The top is r²SCAN's, whose error differs between kinds of state, so a small shift between two crystals with unlike tops may be the functional's.", "The sites of Nb are numbered as the structure lists them, and a value without a site is the mean over its atoms.", "A positive shift is a higher binding energy than the reference's. The initial-state part is from the level's depth in the ground state, and the screening part is positive where the hole is screened less well than in the reference. Satellites, vibrations and surfaces are left out.", "The level's depth is from the crystal's own cell, and the screening part from two runs of the supercell with the same settings, with the hole and without. There the hole's atom is a species of its own, and the others may have softer PAW files.", "The reference was calculated at its measured structure.", "The remaining notes are on the crystal's structure and ground state.", "In a wide-gap oxide of Ti, V, Nb, Ta, Mo or W, the gap in r²SCAN is typically 0 to 15% below the measured edge of absorption, by our tests."], "values": {"binding_energy_from_the_valence_band_top_eV": 204.45, "binding_energy_shift_eV": 2.15, "initial_state_part_eV": 0.31, "screening_part_eV": 1.84, "binding_energy_from_the_valence_band_top_by_site_eV": {"Nb1": 204.15, "Nb2": 204.75}, "binding_energy_shift_by_site_eV": {"Nb1": 1.84, "Nb2": 2.45}, "initial_state_part_by_site_eV": {"Nb1": -0.14, "Nb2": 0.77}, "screening_part_by_site_eV": {"Nb1": 1.99, "Nb2": 1.69}, "counted_from": "the valence band's top", "reference_counted_from": "the Fermi level"}, "structure": {"cell": {"a": 5.812, "c": 11.82}, "sites": [["Ba", "1a", 0, 0, 0], ["Ba", "2d", "1/3", "2/3", 0.2084], ["Ba", "2d", "1/3", "2/3", 0.5708], ["Nb", "2c", 0, 0, 0.3169], ["Nb", "2d", "1/3", "2/3", 0.8949], ["O", "3e", 0.5, 0, 0], ["O", "6i", 0.1634, 0.8366, 0.387], ["O", "6i", 0.1697, 0.8303, 0.8082]], "relaxed_in": "r²SCAN", "starting_structure": "a measured one from the Crystallography Open Database"}, "ground_state": {"method": "r²SCAN", "program": "our DFT code", "energy_above_hull_meV_per_atom": 0, "magnetic_order": "none"}, "run_times": {"this_property": ["Our DFT code, r²SCAN DFPT permittivity and Born charges with their ground state (24 atoms, 36 k-points, 36-point k-mesh for the density and further k-points of its own for the field's response): 17 s on 16 vCPUs (AMD EPYC).", "pydefect, image-charge correction: 2 s on 4 vCPUs (AMD EPYC).", "Its runs, timed or not, include those on its reference."]}}